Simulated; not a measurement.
{"formula": "Cu2Ag2Au3Zn4", "space_group": "P-3m1", "property": "relaxed structure and formation energy", "method": {"name": "r²SCAN", "program": "dft", "known_error": "On alloys and other crystals with few anions or none in our tests, it missed measured formation enthalpies by 0.05 eV per atom and volumes by 1.5% on average. Its competing phases and elements may have used any of our builds. Put on one zero, their energies agreed within 0.13 meV per atom in nine of ten, but about one magnetic run in fifty ended in another state."}, "notes": ["A learned potential took the relaxation's first steps, and DFT finished it. No distortion of lower symmetry was looked for, except any that an order of spins or orbitals brings, so the crystal may be unstable against one.", "The values with spin–orbit coupling rest on a further run, with no atom moved. All the others leave it out.", "The hull is built from a list of measured and predicted phases of these elements, in the same method. Most of those were relaxed by a learned potential and then loosely by DFT, which in a few left the potential's cell as it was.", "In our tests the cohesive energies of 22 transition metals missed by 0.4 eV per atom on average, and a compound carries its elements' errors in proportion.", "The states at the Fermi level are averaged over about 0.1 eV.", "A label such as Au1 counts that element's sites, in the structure's order.", "The formation energy is relative to fcc Cu, fcc Ag, fcc Au and hcp Zn.", "Our list of phases has no other structure of this formula, so none was compared."], "caution": "Some of these results are doubtful; see the notes after them.", "structure": {"cell": {"a": 4.303, "c": 10.723}, "sites": [["Cu", "2d", "1/3", "2/3", 0.0861], ["Ag", "2d", "1/3", "2/3", 0.576], ["Au", "1a", 0, 0, 0], ["Au", "2c", 0, 0, 0.2619], ["Zn", "2d", "1/3", "2/3", 0.3282], ["Zn", "2d", "1/3", "2/3", 0.8467]], "relaxed_in": "r²SCAN", "before_relaxation": {"source": "a calculated one from the Alexandria database", "space_group": "P-3m1", "cell": {"a": 4.351, "c": 10.991}, "sites": [["Cu", "2d", "1/3", "2/3", 0.0851], ["Ag", "2d", "1/3", "2/3", 0.5769], ["Au", "1a", 0, 0, 0], ["Au", "2c", 0, 0, 0.2618], ["Zn", "2d", "1/3", "2/3", 0.3287], ["Zn", "2d", "1/3", "2/3", 0.8459]]}}, "values": {"formation_energy_eV_per_atom": -0.059, "energy_above_hull_meV_per_atom": 99, "cohesive_energy_eV_per_atom": 2.76, "band_gap_eV": 0.0, "states_at_fermi_level_per_eV_per_atom": 0.27, "unenhanced_sommerfeld_coefficient_mJ_per_K2_per_mol_of_atoms": 0.64, "density_g_per_cm3": 11.54, "volume_Å3_per_atom": 15.63, "magnetic_order": "none", "formation_energy_with_spin_orbit_eV_per_atom": -0.067, "band_gap_with_spin_orbit_eV": 0.0, "states_at_fermi_level_with_spin_orbit_per_eV_per_atom": 0.28, "dimensions_of_bonding": 3, "is_polar": false, "nearest_neighbours_Å": {"Cu–Zn": 2.57, "Au–Zn": 2.58, "Cu–Au": 2.65, "Ag–Zn": 2.66}, "neighbours": {"Cu": "5 Zn (1 at 2.57, 3 at 2.59 and 1 at 2.60 Å), 6 Au (3 at 2.65 and 3 at 3.12 Å) and 3 Cu at 3.10 Å", "Ag": "5 Zn (1 at 2.66, 3 at 2.69 and 1 at 2.90 Å), 3 Ag at 2.97 Å and 3 Au at 3.03 Å", "Au1": "6 Cu at 2.65 Å, 2 Au at 2.81 Å and 6 Zn at 2.98 Å", "Au2": "6 Zn (3 at 2.58 and 3 at 2.74 Å), 1 Au at 2.81 Å, 3 Ag at 3.03 Å and 3 Cu at 3.12 Å", "Zn1": "3 Au at 2.58 Å, 1 Cu at 2.60 Å, 4 Ag (1 at 2.66 and 3 at 2.69 Å) and 3 Zn at 3.11 Å", "Zn2": "4 Cu (1 at 2.57 and 3 at 2.59 Å), 6 Au (3 at 2.74 and 3 at 2.98 Å), 1 Ag at 2.90 Å and 3 Zn at 3.11 Å"}, "lowest_mixture_of_other_formulas": [{"formula": "AgAuZn", "space_group": "P6_3/mmc", "share_of_atoms": 0.545, "formation_energy_eV_per_atom": -0.169, "structure_is_by_analogy": true}, {"formula": "Cu3Zn", "space_group": "Pm-3m", "share_of_atoms": 0.182, "formation_energy_eV_per_atom": -0.076, "structure_is_by_analogy": true}, {"formula": "CuAuZn2", "space_group": "I-4m2", "share_of_atoms": 0.182, "formation_energy_eV_per_atom": -0.172, "structure_is_from": "Alexandria"}, {"formula": "AuZn", "space_group": "P2_13", "share_of_atoms": 0.091, "formation_energy_eV_per_atom": -0.232, "structure_is_by_analogy": true}], "energy_above_that_mixture_meV_per_atom": 99}, "notes_on_the_results": {"notes": ["In a separate calculation of its elastic constants at 0 K, a strain lowered the structure's energy, so it came out mechanically unstable. These values are for it undistorted.", "The CuAuZn₂ in the mixture lies 15 meV per atom below a measured form, which is in space group Fm-3m (COD 1510118).", "The AuZn in the mixture lies 10 meV per atom below a measured form, which is in space group Pm-3m (COD 1510322).", "No lower state came from starting with parallel spins."]}, "run_times": {"relaxation_and_ground_state": ["The learned potential PET-MAD, first guess at the structure, which DFT may not use (11 atoms): 15 s on 4 vCPUs (AMD EPYC).", "r²SCAN single point, 5 runs (11 atoms): from 11 s (243 k-points, light settings) to 29 s (576 k-points) on 4 vCPUs (Intel Xeon), summing to 95 s.", "r²SCAN relaxation, 2 runs (11 atoms): 10 s (243 k-points, 5 steps) and 28 s (576 k-points, 6 steps) on 16 vCPUs (Intel Xeon).", "r²SCAN single point with band energies (11 atoms, 243 k-points, bands at 139 k-points): 14 s on 16 vCPUs (Intel Xeon).", "r²SCAN single point with density of states (11 atoms, 144 k-points, 1,152-point k-mesh for the density of states): 7 s on 16 vCPUs (Intel Xeon).", "r²SCAN+SOC single point with density of states (11 atoms, 144 k-points, 1,152-point k-mesh for the density of states): 35 s on 16 vCPUs (Intel Xeon).", "Together these used 32 vCPU-minutes."]}}